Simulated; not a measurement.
{"material": "I4/mmm Y₂BiO₂(001) on I4₁/amd YSi₂(001)", "family": "joints between two conductors", "design": {"substrate": "YSi2", "film": "Y2BiO2", "fit": 1}, "method": "One abrupt interface between two stoichiometric slabs in vacuum, at 0 K, with the film strained to the substrate. Each crystal was relaxed beforehand in r²SCAN+rVV10 in VASP. The learned potential PET-MAD ranked its faces and endings, and with D3 chose the arrangement, and but for a ferromagnet set the film's thinning and inner displacements and each slab's far face, which DFT holds as they are. r²SCAN+rVV10 in our DFT code (PAW, 480 eV, dipole correction) relaxed up to 6 Å on each side of the interface, and the same atoms of each slab alone, for up to three pairs of endings. The values are those of the pair with the highest work of separation less what its two cuts cost in the potential.", "check_against_measurements": {"summary": "The works were compared with published values for 30 pairs. The 6 pairs of solid elements, whose values rest on estimated surface energies, were 0.27 J/m² off (root mean square), but the 24 of a metal on a carbide, nitride or boride, mostly measured as liquid drops and then raised by 28% (the median by which the solid metals' calculated surface energies exceed their liquids' measured surface tensions), were 1.3 J/m² too high on average, and their differences hardly beat predicting none (1.15 against 1.26 J/m²). The work functions of 41 faces, nearly all of elements, were 0.31 eV off, and 0.11 eV too low on average. Works between other compounds, and the distance, are unchecked. About a fifth of the library was added after this comparison: most of its magnets, ordered alloys and semimetals, every crystal of over 24 atoms, and those with Pr, Nd or a noble gas.", "properties": {"work of separation": {"bar": "missed, with an error in a change of 1.18 J/m², against a bar of 0.45 and 1.44 for predicting no change", "least_change_taken_as_resolved": "1.45 J/m²"}, "contact potential": {"bar": "missed, with an error in a change of 0.41 eV, against a bar of 0.30 and 0.82 for predicting no change", "least_change_taken_as_resolved": "0.45 eV"}}}, "warnings": ["Nothing tests whether the two crystals would react, or whether this interface could be grown. Other faces, endings or oxygen contents can give very different values."], "caution": "Some of these results are doubtful; see the notes after them.", "substrate": {"formula": "YSi2", "space_group": "I4_1/amd", "lattice_lengths_A": [3.953, 3.953, 14.593], "face": "(001)", "cells_in_the_ending": 1, "outer_planes_before_relaxing": "Si, Y at 1.2 Å, Si at 2.4 Å", "bare_work_function_eV": 4.48}, "film": {"formula": "Y2BiO2", "space_group": "I4/mmm", "lattice_lengths_A": [3.855, 3.855, 13.401], "face": "(001)", "cells_in_the_ending": 1, "outer_planes_before_relaxing": "Y, O₂ at 1.1 Å, Y at 2.2 Å", "bare_work_function_eV": 3.82}, "fit": "1 cell of Y₂BiO₂(001) on 1 of YSi₂(001), with [100] along [010], in 15.6 Å² and 22 atoms; the film is strained by +2.5% and +2.5% in the plane and −1.4% along its normal", "values": {"work_of_separation_J_per_m2": 2.33, "shortest_distance_across_A": 3.03, "contact_potential_eV": -0.65}, "standard_errors": {}, "definitions": {"work_of_separation_J_per_m2": "The energy to part the interface into two relaxed slabs, with the film still strained.", "shortest_distance_across_A": "The shortest distance between an atom of the substrate and one of the film.", "contact_potential_eV": "The film's work function less the substrate's, on the bare faces that join."}, "search": ["the learned potential PET-MAD, with D3's dispersion, relaxed 32 placings of 2 pairs of endings, and has a work of separation of 2.27 J/m² for this one", "YSi₂ ends, before relaxing and in one cell of its face, in Si, Y at 1.2 Å, Si at 2.4 Å", "Y₂BiO₂ ends, before relaxing and in one cell of its face, in Y, O₂ at 1.1 Å, Y at 2.2 Å"], "other_endings": ["in the same DFT with Y₂BiO₂ ending in Bi, Y at 2.2 Å, which ranks 0.89 J/m² behind: contact potential +0.82 eV and work of separation 1.45 J/m²"], "bonding": "shortest distance across 3.03 Å (Y–Si, the film's atom first); contacts within 1.17 times their covalent radii and 0.7 Å of both atoms' shortest: Y–Si 12.8 per nm² at 3.03 Å", "structure": {"cell_A": [[3.953, 0.0, 0.0], [0.0, 3.953, 0.0], [0.0, 0.0, 40.32]], "symbols": "Si Y Si Si Y Si Si Y Si Si Y Si Bi Y O O Y Bi Y O O Y", "substrate_atoms": 12, "positions_from_the_learned_potential_A": [[1.98, 3.95, 7.06], [0.0, 1.97, 8.16], [1.98, 3.95, 9.35], [1.98, 1.97, 10.6], [3.95, 3.95, 11.79], [1.98, 1.98, 12.91], [0.0, 1.98, 14.16], [1.98, 3.95, 15.29], [0.0, 1.98, 16.48], [3.94, 0.0, 17.68], [1.97, 1.98, 18.79], [3.95, 0.0, 19.95], [1.99, 0.0, 33.26], [0.01, 1.98, 30.81], [1.99, 1.98, 29.74], [0.02, 0.01, 29.74], [1.99, 0.01, 28.69], [0.03, 1.98, 26.5], [2.0, 0.0, 24.36], [0.02, 0.0, 23.28], [2.0, 1.98, 23.21], [0.02, 1.98, 22.25]], "relaxed_positions_A": [[1.98, 3.95, 7.06], [0.0, 1.97, 8.16], [1.98, 3.95, 9.35], [1.98, 1.97, 10.6], [3.95, 3.95, 11.79], [1.98, 1.98, 12.91], [0.0, 1.98, 14.16], [1.98, 3.95, 15.36], [-0.0, 1.98, 16.53], [3.95, 0.0, 17.78], [1.98, 1.98, 18.83], [3.95, 0.0, 20.06], [1.98, 0.0, 33.38], [0.0, 1.98, 30.93], [1.98, 1.98, 29.86], [0.01, 0.0, 29.86], [1.98, 0.0, 28.81], [0.02, 1.98, 26.62], [2.0, 0.0, 24.46], [0.02, 0.0, 23.39], [2.0, 1.98, 23.32], [0.02, 1.98, 22.36]], "largest_force_eV_per_A": 0.017}, "notes_on_the_results": {"known_limit": "Where a line on other endings gives only their values, their warnings weren't printed. Such an ending may have a field, charge in its bands, next to no gap or rearranged atoms, as about half of those in a test of junctions did. "}, "run_times": ["structure search with the learned potential PET-MAD and D3 (22 atoms): 48 s on 16 vCPUs (Intel Xeon).", "r²SCAN+rVV10 relaxation of a slab in our DFT code, 2 runs (12 to 22 atoms): 12 to 30 s each on 16 vCPUs (AMD EPYC).", "r²SCAN+rVV10 single point of a slab in our DFT code, 2 runs (12 to 22 atoms): 7 to 22 s each on 16 vCPUs (AMD EPYC).", "r²SCAN+rVV10 relaxation of a slab in our DFT code, 3 runs (10 to 22 atoms): 41 to 94 s each on 16 vCPUs (AMD EPYC).", "r²SCAN+rVV10 single point of a slab in our DFT code, 3 runs (10 to 22 atoms): 15 to 92 s each on 16 vCPUs (AMD EPYC, Intel Xeon)."]}